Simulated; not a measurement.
{"reaction": "[Zn(H₂O)₆]²⁺ + I⁻ ⇌ [ZnI(H₂O)₅]⁺ + H₂O", "what": "Binding of I⁻, to give Zn(II) with 1 × iodide, at a net charge of +1", "ligand": {"name": "iodide", "as_a_neutral_molecule": "HI", "SMILES_without_its_movable_protons,_and_with_its_donors_numbered": "[I-:1]"}, "about": "An equilibrium in water at 25 °C and infinite dilution, of the sort that decides what wet etches, cleans and polishes dissolve and keep in solution. A complex here has one central atom, and is given in its lowest form found, with whatever number of bound waters that has. Ions and ligands are crossed to fill series, so many of these species would really precipitate, polymerise or react further, or form too slowly to be seen, and none of that is considered.", "series": ["Binding of I⁻, to give M(II) with 1 × iodide, at a net charge of +1", "Binding of L, with a charge of −1, to give Zn(II) with 1 × L, at a net charge of +1", "Binding of I⁻, to give Zn(II) with n × iodide, at a net charge of +2 − n"], "method": {"solvent": "There are two models of the water, both inside a continuum. The fuller one gives each solute 12 explicit outer waters, beyond any that are bound to its centre. The other has no outer waters. The continuum has no hydrogen bonds, and hydrates small or highly charged ions too weakly, so without outer waters a reaction that neutralises charge is often too favourable by many powers of ten.", "structures": "The learned potential OrbMol-v2, with a cheap continuum and corrections from DFT, searched the number of bound waters, the donors, the protons' places, the shape and the conformation. The lowest forms were then relaxed in B3LYP-D4 by PySCF, in C-PCM water with SMD's radii, with def2-SVP on H to F, def2-TZVP on heavier atoms (less the main groups' f functions), and diffuse functions on N, chalcogens and halogens. They were ranked by their free energy in ωB97M-V, the main method, less 8 kJ/mol for each bound water, which is our estimate of its gain from outer waters. The lowest was given outer waters, as were any close second and any likely form with one or two more bound waters, which may last only among outer ones. The lowest of those was then taken, by that method and the potential's vibrations, or by DFT's own where those were in doubt. It's used in every method. The model with no outer waters uses the form from which that cluster was begun, which needn't be its own lowest. Except under its clusters, a species is described below as it is with no outer waters.", "outer_waters": "The learned potential searched about 250 arrangements of the outer waters on that form, and B3LYP-D4 relaxed the whole of the likeliest cluster in which the solute keeps its protons and ligands. Its vibrations are from one-sided differences of DFT's forces, less the potential's estimate of their anharmonic error. A solute X has the chemical potential of X(H₂O)₁₂, less that of (H₂O)₁₂ at a twelfth of the liquid's concentration. One minimum so stands for the liquid's many arrangements. Bound waters may come off as it relaxes, which leaves more than 12 outer ones, and those further ones are subtracted at water's own chemical potential. The solute's conformation isn't searched again among the waters, so it may keep an inner hydrogen bond that they would really open. A free ligand, or an ion with only water's ligands, usually has the mean of two or three independent searches. Any CCSD(T) value with outer waters is ωB97M-V's, plus what CCSD(T) changes in the reaction without them, in which each proton is for this counted as H₃O⁺ less H₂O. There is none if a species has another form among the waters.", "free_energies": "All methods share the terms for nuclear motion: a rigid rotor with B3LYP-D4's unscaled harmonic vibrations, from differences of its forces, with Grimme's free-rotor entropy for modes under about 100 cm⁻¹. Small imaginary wavenumbers, which waters' nearly free turns often give, count as real. The terms include the spin's multiplicity and the symmetry number, which for a complex and its clusters is that of its donors on the nearest ideal polyhedron, halved if it's chiral and its ligand isn't. A linear complex has the whole molecule's, if that is larger. Other forms, conformers and orbital degeneracy aren't counted. Solutes are at 1 mol/L, and water is the pure liquid.", "energies": "Final energies are single points by PySCF, in the def2-TZVPD basis with density fitting, in SMD's continuum of water at 25 °C, with SMD18's radii for Br and I and at least 2 Å for each metal. Elements past Kr have def2's scalar-relativistic core potentials, and there is no other relativity, no spin–orbit coupling and no counterpoise correction. The second continuum is C-PCM, with 1.2 times the van der Waals radii (1.32 Å for H, and at least 2.4 Å for metals) and no surface tensions. The values in a vacuum are on the same structures. There most ions with two or more negative charges don't bind their last electrons, which only the basis holds in. CCSD(T) is a composite estimate of its basis limit in a vacuum, with ωB97M-V's solvation energy added: Hartree–Fock in quadruple zeta, MP2's correlation extrapolated from triple and quadruple zeta (both by PySCF), and Psi4's DLPNO-CCSD(T) less its local MP2 in triple zeta, with its normal cut-offs, but for a tight one on pairs and looser ones on triples. The bases are jun-cc-pV(n+d)Z for H, B to F and Al to Cl, cc-pwCVnZ for the d block, and aug-cc-pwCVnZ less its highest diffuse shell for the heavier p block, with core potentials from Cu on. The d block's outer cores and the heavier p block's d shells are correlated, and other cores are frozen. On 14 small reactions of ours, the local approximation was 0.014 eV (0.6% of their mean size) from canonical CCSD(T) on average, and at most 0.04 eV (3%), and bound every complex a little too weakly.", "water": "With outer waters, a water molecule's chemical potential is the step from (H₂O)₁₂ to (H₂O)₁₃, by the means of about 16 searches of each. Without them, it's that of one molecule in the continuum, at 55.34 mol/L.", "properties": "Charges, spins and Wiberg's bond orders are of ωB97M-V's orbitals in SMD, in intrinsic atomic orbitals that are built on the free atoms' Hartree–Fock orbitals. The frontier levels are that calculation's too, where the lowest empty one is often a diffuse state, and the dipole is about the centre of mass.", "tests": "Of 464 species that were searched again with twice the starts, 13 came out over 14 kJ/mol lower with outer waters, which is 2.5 powers of ten in a constant, and 13 as much higher. The largest fall was 25 kJ/mol. Of 925 searches of outer waters on ions that had several, 1 ended over 25 kJ/mol above their middle one, or the lower of two. Such a stray is left out, but wouldn't be noticed in a complex with a ligand, which nearly always has only one. In 189 reactions with no outer waters, ωB97M-V/def2-QZVPPD was 2.9 kJ/mol from the main method on average (4.2% of their free energies' mean size). In 189 reactions with no outer waters, ωB97M-V by Psi4 was 0.9 kJ/mol from the main method on average (1.3% of their free energies' mean size).", "runs": "The runs below include those on rival forms, whose warnings needn't apply to the forms that are used."}, "results": [{"model": "with 12 outer waters", "equation": "[Zn(H₂O)₆]²⁺ + I⁻ ⇌ [ZnI(H₂O)₅]⁺ + H₂O", "known_error": "Against 553 binding constants that were measured, or follow from measured constants, ωB97M-V's values with 12 outer waters were 2.5 powers of ten off on average (50% of their mean size), with a mean error of +1.8. The other methods' average misses were: PBE0-D3(BJ) 3.3, r²SCAN-D4 2.9, CCSD(T) 2.5 (on 131). Between like-charged cases that differ only in the ion or the ligand, the 2741 changes were off by 67% of their measured mean size, and 92% of the 1754 of a power of ten or more had the right sign. Within one oxidation state, the 2708 changes were off by 67% of their measured mean size, and 92% of the 1736 of a power of ten or more had the right sign. The check of ωB97M-V, whose marks were 2 powers of ten, 50% and 85%, was missed. For the 270 with a ligand that we class, like this one, as binding by one donor, the mean error was +0.3, with a standard deviation of 1.9. For the 137 with this case's charges, the mean error was +1.3, with a standard deviation of 2.0. For the 45 with this ion, the mean error was +2.7, with a standard deviation of 2.1. For the 4 with this ligand, the mean error was −0.8.", "scatter": "Independent searches of one solute's outer waters scatter by about 6 kJ/mol, which here is a standard deviation of about 1.3 in the value.", "log₁₀ K of binding": {"ωB97M-V": -0.1, "PBE0-D3(BJ)": 0.2, "r²SCAN-D4": -0.2, "CCSD(T)": 0.0}, "agreement": "The 4 methods differ in sign, and span 0.4. They share the structures and the model of the water, whose errors aren't in that spread."}, {"model": "with no outer waters", "equation": "[Zn(H₂O)₆]²⁺ + I⁻ ⇌ [ZnI(H₂O)₅]⁺ + H₂O", "known_error": "Against 553 binding constants that were measured, or follow from measured constants, ωB97M-V's values with no outer waters were 9.3 powers of ten off on average (185% of their mean size), with a mean error of +9.3. The other methods' average misses were: PBE0-D3(BJ) 10.0, r²SCAN-D4 10.1, LC-ωPBE-D3(BJ) 10.4, CCSD(T) 9.1 (on 188). Between like-charged cases that differ only in the ion or the ligand, the 2741 changes were off by 121% of their measured mean size, and 93% of the 1754 of a power of ten or more had the right sign. Within one oxidation state, the 2708 changes were off by 120% of their measured mean size, and 93% of the 1736 of a power of ten or more had the right sign. The check of ωB97M-V, whose marks were 2 powers of ten, 50% and 85%, was missed. For the 270 with a ligand that we class, like this one, as binding by one donor, the mean error was +6.9, with a standard deviation of 5.1. For the 137 with this case's charges, the mean error was +7.7, with a standard deviation of 4.2. For the 45 with this ion, the mean error was +8.0, with a standard deviation of 5.3. For the 4 with this ligand, the mean error was +4.8.", "log₁₀ K of binding": {"ωB97M-V": 3.3, "PBE0-D3(BJ)": 4.0, "r²SCAN-D4": 3.3, "LC-ωPBE-D3(BJ)": 4.0, "CCSD(T)": 3.5}, "agreement": "The 5 methods agree in sign, and span 0.7, or 21% of ωB97M-V's value. They share the structures and the model of the water, whose errors aren't in that spread.", "in_another_continuum": {"ωB97M-V in C-PCM": 3.1}}], "free_energy's_parts_kJ_per_mol": {"ωB97M-V energy in a vacuum": -783.6, "ωB97M-V SMD solvation": 767.5, "B3LYP-D4 nuclear motion, with spin and symmetry": -2.8, "total with no outer waters": -18.9, "ωB97M-V change to the model with outer waters": 19.7, "total with 12 outer waters": 0.8}, "species": [{"species": "[Zn(H₂O)₆]²⁺", "spin": "singlet", "coordination_number": 6, "shape": "octahedral", "bonds_to_the_centre": [{"donor": "H₂O", "B3LYP-D4_lengths_Å": [2.12, 2.12, 2.121, 2.125, 2.128, 2.128], "ωB97M-V_bond_orders": [0.11, 0.11, 0.11, 0.11, 0.11, 0.11]}], "ωB97M-V_charges_e": {"Zn": 1.58, "H₂O, on average": 0.07}, "most_positive_proton": {"on": "O", "ωB97M-V_charge_e": 0.436, "B3LYP-D4_bond_length_Å": 0.971}, "ωB97M-V_levels_eV": {"highest filled": -12.048, "lowest empty": 0.319}, "ωB97M-V_dipole_D": 6.14, "ωB97M-V_SMD_solvation_energy_kJ_per_mol": -912.2, "CCSD_T1_diagnostic": 0.0096, "B3LYP-D4_zero_point_energy_kJ_per_mol": 382.4, "B3LYP-D4_symmetric_stretch_of_the_bonds_to_the_centre_cm⁻¹": 347, "symmetry_number": 24, "searched": {"relaxations by the learned potential": 264, "constitutions ranked by DFT": 9, "forms that DFT began to relax": 6}, "other_forms": [{"form": "[Zn(H₂O)₅]²⁺", "spin": "singlet", "shape": "trigonal bipyramidal", "donors": {"H₂O": 5}, "free_energy_above_it_with_no_outer_waters_kJ_per_mol": {"ωB97M-V": 15.4, "PBE0-D3(BJ)": 12.4, "r²SCAN-D4": 18.5, "LC-ωPBE-D3(BJ)": 10.0}}], "its_clusters_with_outer_waters": [{"hydrogen_bonds_given_to_the_outer_waters": 12, "hydrogen_bonds_taken_from_them": 5, "ωB97M-V_charge_on_them_e": 0.56, "B3LYP-D4_bonds_to_the_centre_Å": {"H₂O": [2.102, 2.126, 2.15, 2.161, 2.169, 2.171]}, "ωB97M-V_chemical_potential_less_that_with_no_outer_waters_kJ_per_mol": -14.2}, {"hydrogen_bonds_given_to_the_outer_waters": 12, "hydrogen_bonds_taken_from_them": 5, "ωB97M-V_charge_on_them_e": 0.54, "B3LYP-D4_bonds_to_the_centre_Å": {"H₂O": [2.125, 2.137, 2.139, 2.141, 2.162, 2.184]}, "ωB97M-V_chemical_potential_less_that_with_no_outer_waters_kJ_per_mol": -15.3}, {"hydrogen_bonds_given_to_the_outer_waters": 11, "hydrogen_bonds_taken_from_them": 4, "ωB97M-V_charge_on_them_e": 0.56, "B3LYP-D4_bonds_to_the_centre_Å": {"H₂O": [2.119, 2.123, 2.126, 2.138, 2.162, 2.198]}, "ωB97M-V_chemical_potential_less_that_with_no_outer_waters_kJ_per_mol": -17.9}]}, {"species": "I⁻", "spin": "singlet", "ωB97M-V_most_negative_donor's_charge_e": -1.0, "ωB97M-V_levels_eV": {"highest filled": -8.031, "lowest empty": 1.075}, "ωB97M-V_dipole_D": 0.0, "ωB97M-V_SMD_solvation_energy_kJ_per_mol": -234.9, "CCSD_T1_diagnostic": 0.0065, "B3LYP-D4_zero_point_energy_kJ_per_mol": 0.0, "symmetry_number": 1, "its_clusters_with_outer_waters": [{"hydrogen_bonds_given_to_the_outer_waters": 0, "hydrogen_bonds_taken_from_them": 4, "ωB97M-V_charge_on_them_e": -0.2, "ωB97M-V_chemical_potential_less_that_with_no_outer_waters_kJ_per_mol": -5.4}, {"hydrogen_bonds_given_to_the_outer_waters": 0, "hydrogen_bonds_taken_from_them": 5, "ωB97M-V_charge_on_them_e": -0.24, "ωB97M-V_chemical_potential_less_that_with_no_outer_waters_kJ_per_mol": -13.8}, {"hydrogen_bonds_given_to_the_outer_waters": 0, "hydrogen_bonds_taken_from_them": 4, "ωB97M-V_charge_on_them_e": -0.22, "ωB97M-V_chemical_potential_less_that_with_no_outer_waters_kJ_per_mol": -7.8}]}, {"species": "[ZnI(H₂O)₅]⁺", "spin": "singlet", "coordination_number": 6, "shape": "octahedral", "opposite_each_other": ["H₂O and H₂O", "H₂O and H₂O", "H₂O and I"], "bonds_to_the_centre": [{"donor": "I", "B3LYP-D4_lengths_Å": [2.703], "ωB97M-V_bond_orders": [0.28]}, {"donor": "H₂O", "B3LYP-D4_lengths_Å": [2.157, 2.161, 2.164, 2.172, 2.172], "ωB97M-V_bond_orders": [0.1, 0.1, 0.1, 0.1, 0.09]}], "ωB97M-V_charges_e": {"Zn": 1.5, "I": -0.79, "H₂O, on average": 0.06}, "most_positive_proton": {"on": "O", "ωB97M-V_charge_e": 0.432, "B3LYP-D4_bond_length_Å": 0.971}, "ωB97M-V_levels_eV": {"highest filled": -8.876, "lowest empty": 0.388}, "ωB97M-V_dipole_D": 15.67, "ωB97M-V_SMD_solvation_energy_kJ_per_mol": -348.8, "CCSD_T1_diagnostic": 0.0095, "B3LYP-D4_zero_point_energy_kJ_per_mol": 321.3, "symmetry_number": 4, "searched": {"relaxations by the learned potential": 132, "constitutions ranked by DFT": 4, "forms that DFT began to relax": 6}, "other_forms": [{"form": "[ZnI(H₂O)₄]⁺", "spin": "singlet", "shape": "trigonal bipyramidal", "donors": {"I": 1, "H₂O": 4}, "free_energy_above_it_with_no_outer_waters_kJ_per_mol": {"ωB97M-V": -1.6, "PBE0-D3(BJ)": -4.7, "r²SCAN-D4": -0.2, "LC-ωPBE-D3(BJ)": -6.9}}, {"form": "[ZnI(H₂O)₃]⁺", "spin": "singlet", "shape": "tetrahedral", "donors": {"I": 1, "H₂O": 3}, "free_energy_above_it_with_no_outer_waters_kJ_per_mol": {"ωB97M-V": 1.2, "PBE0-D3(BJ)": -5.3, "r²SCAN-D4": 5.6, "LC-ωPBE-D3(BJ)": -9.5}}], "B3LYP-D4_harmonic_wavenumbers_cm⁻¹": "41 72 76 78 100 111 112 114 123 129 134 141 152 156 177 215 234 283 285 315 398 403 423 439 491 535 548 559 570 575 1573 1577 1579 1581 1585 3739 3743 3745 3747 3756 3816 3819 3822 3824 3832", "B3LYP-D4_atoms_Å": "Zn 0.000 0.000 0.000; I 2.397 -1.197 0.357; O 0.595 1.525 -1.411; O 0.256 1.501 1.528; O -1.961 0.906 -0.222; O -0.550 -1.215 -1.704; O -1.094 -1.311 1.341; H 0.976 1.161 -2.227; H 1.275 2.121 -1.057; H -0.585 1.817 1.898; H 0.789 1.226 2.291; H -2.705 0.282 -0.227; H -2.050 1.418 -1.042; H -1.468 -1.532 -1.683; H -0.005 -2.013 -1.802; H -1.540 -0.838 2.063; H -0.519 -1.959 1.781", "forms_compared_with_outer_waters": {"about": "Each is from its own search, and as DFT left it. Their free energies are by ωB97M-V and the learned potential's vibrations, and are unsure by about 10 kJ/mol. ", "forms": [{"form": "[ZnI(H₂O)₅]⁺", "spin": "singlet", "shape": "octahedral", "donors": {"I": 1, "H₂O": 5}, "free_energy_kJ_per_mol": 0}, {"form": "[ZnI(H₂O)₄]⁺", "spin": "singlet", "shape": "square pyramidal", "donors": {"I": 1, "H₂O": 4}, "free_energy_kJ_per_mol": 8}]}, "its_clusters_with_outer_waters": [{"hydrogen_bonds_given_to_the_outer_waters": 10, "hydrogen_bonds_taken_from_them": 5, "ωB97M-V_charge_on_them_e": 0.42, "B3LYP-D4_bonds_to_the_centre_Å": {"I": [2.829], "H₂O": [2.119, 2.139, 2.156, 2.183, 2.203]}, "ωB97M-V_chemical_potential_less_that_with_no_outer_waters_kJ_per_mol": -14.1}], "the_first_cluster's_B3LYP-D4_atoms_Å": "Zn 0.000 0.000 0.000; I 2.595 -0.603 0.950; O 0.707 0.974 -1.744; O -0.052 1.830 1.139; O -2.020 0.468 -0.746; O -0.096 -1.835 -1.094; O -1.098 -0.959 1.625; H 0.041 1.612 -2.091; H 1.551 1.483 -1.639; H -0.917 2.301 1.183; H 0.186 1.687 2.096; H -2.414 -0.315 -1.196; H -1.992 1.206 -1.401; H -1.013 -2.015 -1.403; H 0.146 -2.593 -0.510; H -1.830 -0.343 1.871; H -0.570 -1.110 2.446; O 0.525 -1.259 3.805; H 0.391 -1.884 4.535; H 1.392 -1.478 3.417; O 1.340 3.988 0.178; H 0.922 3.200 0.607; H 1.698 4.522 0.903; O -2.417 3.275 1.555; H -2.932 2.449 1.720; H -2.327 3.706 2.418; O -1.441 2.555 -2.374; H -1.799 2.800 -3.240; H -1.425 3.382 -1.819; O -3.284 0.712 1.656; H -3.015 0.662 0.709; H -4.044 0.090 1.750; O -1.293 4.619 -0.657; H -1.767 4.212 0.100; H -0.346 4.553 -0.402; O -2.997 -2.870 0.976; H -2.798 -3.780 1.241; H -2.225 -2.324 1.259; O 0.806 -3.747 0.674; H 1.503 -3.148 1.003; H 0.192 -3.835 1.420; O -2.797 -2.000 -1.592; H -3.358 -2.383 -2.283; H -3.026 -2.450 -0.743; O 2.990 2.427 -1.360; H 3.492 1.866 -0.747; H 2.531 3.081 -0.780; O -5.148 -1.329 1.791; H -5.445 -1.555 2.685; H -4.452 -1.993 1.575; O 0.416 1.516 3.770; H 0.483 0.546 3.919; H 1.270 1.874 4.055"}], "run_times": ["a search by a learned potential (OrbMol-v2, with a cheap continuum), with single points by B3LYP-D4 in C-PCM water in PySCF, 2 runs (3 to 22 atoms): 18 to 226 s each on 8 vCPUs (AMD EPYC).", "relaxation of the likeliest forms by B3LYP-D4 in C-PCM water, in PySCF, 3 runs (11 to 19 atoms): 57 to 412 s each on 8 vCPUs (AMD EPYC).", "a search by a learned potential (OrbMol-v2, with a cheap continuum), with single points and forces by B3LYP-D4 in C-PCM water in PySCF, 2 runs (17 to 19 atoms): 148 to 164 s each on 8 vCPUs (AMD EPYC).", "relaxation of the likeliest forms by B3LYP-D4 in C-PCM water, in PySCF (3 atoms): 17 s on 4 vCPUs (AMD EPYC).", "vibrations by B3LYP-D4 in C-PCM water, in PySCF, 2 runs (3 to 11 atoms): 5 to 298 s each on 4 vCPUs (AMD EPYC).", "def2-TZVPD single points in PySCF, in four functionals in SMD water, and in ωB97M-V also in C-PCM and a vacuum, 9 runs (1 to 19 atoms): 9 to 327 s each on 4 vCPUs (AMD EPYC, Intel Xeon).", "vibrations by B3LYP-D4 in C-PCM water, in PySCF, 4 runs (14 to 19 atoms): 155 to 387 s each on 16 vCPUs (AMD EPYC, Intel Xeon).", "a search of outer waters by a learned potential (OrbMol-v2, with a cheap continuum), 8 runs (37 to 55 atoms): 407 to 1,092 s each on 32 vCPUs (AMD EPYC).", "relaxation with outer waters by B3LYP-D4 in C-PCM water, in PySCF, 8 runs (37 to 55 atoms): 264 to 888 s each on 16 vCPUs (AMD EPYC, Intel Xeon).", "vibrations with outer waters by B3LYP-D4 in C-PCM water, in PySCF, 11 runs (37 to 55 atoms): 628 to 2,650 s each on 32 vCPUs (AMD EPYC, Intel Xeon).", "def2-TZVPD single points in PySCF, in three functionals in SMD water, 5 runs (50 to 55 atoms): 812 to 1,275 s each on 16 vCPUs (AMD EPYC, Intel Xeon).", "single point by B3LYP-D4 in C-PCM water, in PySCF (1 atoms): 11 s on 4 vCPUs (Intel Xeon).", "def2-TZVPD single points in PySCF, in three functionals in SMD water, 3 runs (37 atoms): 615 to 781 s each on 8 vCPUs (AMD EPYC)."]}